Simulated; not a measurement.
{"formula": "PuI2", "space_group": "P6_3mc", "property": "band gap", "method": {"name": "HSE06, without phonons or spin–orbit coupling", "program": "dft", "known_error": "We have no test on such magnets, and in our tests on four magnetic dioxides of actinides HSE06 missed the measured gap by 0.3 eV on average."}, "notes": ["The least direct gap is taken within one spin.", "HSE06 with spin–orbit coupling isn't set up here for magnets.", "Spin–orbit coupling, which is left out, splits a partly filled f shell, and may change this gap markedly.", "The remaining notes are on the crystal's structure and ground state.", "A partly filled 5f shell has several states in r²SCAN, and a calculation can end in one that is up to 0.1 eV per atom above the lowest, with another gap and another ranking of the magnetic orders. In our tests, r²SCAN's volumes for metals with moments on plutonium ran from 6% too small to 10% too large. In our tests, r²SCAN put plutonium's dihalides, Pu₂Cl₅ and Pu₂Br₅ 50 to 150 meV per atom below mixtures of the metal and the trihalide. That is doubtful, since a study of the phase diagram of Pu and PuCl₃ found no lower chloride (Los Alamos report LADC-5728).", "The ground state's moments on plutonium are the spins alone, without the orbital moments that spin–orbit coupling brings. The real moments on plutonium, and their order, may be quite different, and in many such metals they vanish.", "DFT can miss strong correlation in the 5f bands of plutonium, so the real states at the Fermi level may be quite different.", "Without a U, r²SCAN+rVV10 can turn an insulating oxide or halide with moments into a metal.", "r²SCAN+rVV10 can give a metal moments that are too large, or that the real one lacks, and can choose the wrong order."], "caution": "Some of these results are doubtful; see the notes after them.", "values": {"band_gap_eV": 0.2, "gap_type": "indirect", "valence_top_at": "Γ", "conduction_bottom_at": "M", "least_direct_gap_eV": 0.46, "least_direct_gap_at": "M", "band_gap_with_spin_orbit_eV": null}, "structure": {"cell": {"a": 4.256, "c": 14.756}, "sites": [["Pu", "2b", "1/3", "2/3", 0], ["I", "2a", 0, 0, 0.1348], ["I", "2b", "1/3", "2/3", 0.3654]], "relaxed_in": "r²SCAN+rVV10", "starting_structure": "a guess, made by putting other elements into another crystal's structure, and relaxing or resizing it with learned potentials"}, "ground_state": {"method": "r²SCAN+rVV10", "program": "dft", "energy_above_hull_meV_per_atom": 26, "band_gap_eV": 0.0, "band_gap_with_spin_orbit_eV": 0.0, "magnetic_order": "ferromagnetic", "kind_of_order_is_decided_in_this_method": false}, "notes_on_the_results": {"notes": ["Both edges belong to the majority spin.", "HSE06's state is the lower of two that were found with the d or f orbitals filled differently, by 5 meV per atom.", "The remaining notes are on the crystal's structure and ground state.", "The crystal's relaxation began in space group Cmc2_1 with 6 atoms in the primitive cell, and ended within 0.03 Å of the higher symmetry of space group P6_3mc.", "The crystal lies 26 meV per atom above another structure of this formula, one built by analogy with a form of NdI₂, in space group I4/mmm.", "The magnetic order is undecided, since the lowest states are too close to rank with confidence."]}, "run_times": {"this_property": ["HSE06 single point with band energies (6 atoms, 96 k-points, bands at 3 k-points, spin-polarised): 16 min on 16 vCPUs (AMD EPYC).", "HSE06 single point with band energies, 2 runs (6 atoms, 96 k-points, spin-polarised): 6.6 min (bands at 3 k-points) and 8.9 min (bands at 8 k-points) on 32 vCPUs (AMD EPYC).", "PBEsol+U single point, 2 runs (6 atoms, 12 k-points, spin-polarised): 10 to 14 s each on 4 vCPUs.", "PBEsol+U search for the lowest filling of the orbitals (6 atoms, 12 k-points, spin-polarised, light settings): 9 s on 4 vCPUs (Intel Xeon).", "Together these used 13 vCPU-hours."]}}